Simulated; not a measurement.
{"step": "SiHF3* → SiF3* + H*", "face": "Ir(211)", "about": "Part of a network of reactions for the thermal atomic layer deposition of Ir on itself. The slab was cut from the crystal at rev-vdW-DF2's lattice (a = 3.859 Å), and is 8.5 Å thick, with its lowest 50% of atoms held. It has (111) terraces three atoms wide, between (100) steps. In rev-vdW-DF2's tests of this slab with Cl, CO and an adatom, a finer k-mesh than the energies' moved an energy of adsorption by up to 0.008 eV (0.4%), a wider cell (where the site was the same) by 0.009 eV (0.5%), and more held layers by 0.02 eV (1.2%), where the percentages are of those energies' mean size.", "method": "Plane-wave PAW DFT in our DFT code. rev-vdW-DF2 made the structures and vibrations, from starts that learned potentials proposed, and r²SCAN+rVV10, optB88-vdW and RPBE are single points on those structures. optB88-vdW is close kin to rev-vdW-DF2, so their agreement shows little, and RPBE has no dispersion, so it binds large fragments too weakly. A star marks what is adsorbed. Each fragment is alone in its cell on a clean face, where a film that grows is crowded and rough. Energies are electronic, with no zero-point energy unless they say so. The slab is Ir72, with its lowest 36 atoms held, in a cell of 1.09 nm² by 25 Å, with a dipole correction. Its k-mesh is 2×2 shifted for structures and 3×3 shifted for energies, which are extrapolated from a Gaussian smearing of 0.2 eV. Each energy had a search for lower electronic states. rev-vdW-DF2's also tested for a magnet, and the other methods have spin only where it found one. Wavenumbers are with the slab held still, so by the reduced mass the stretch of a bond to one of its atoms is too low, by up to about half where that atom is much the lighter. Reactants and products are each at their lowest found, and apart, from runs that aren't among those timed here. For a metal complex that any cycle doses, a whole silane, H2, O2, O3 and N2O, that is only among the forms in which it lands from the gas. Free molecules and solids were relaxed in rev-vdW-DF2 too, in cells and meshes of their own, and each method has one cutoff for them and the slab. Atoms count as bonded within 1.22 times the sum of their covalent radii plus 0.1 Å, and hollows of different stacking aren't told apart.", "search": "The learned potential PET-MAD began 18 scans and 40 guesses with the bonds half made, and refined the lowest. Another learned potential climbed from 32 copies of the lowest tops. DFT tried 2 of the lowest paths, and a lower one may exist. Moves between sites and conformers are taken to be faster than the step. One calculator jumped between all these structures, which is the likely cause of any warning on its trajectory's energy.", "known_errors": ["Against 15 barriers of small molecules on Ru, Rh, Ir and NiAl, derived from measurements (three are those of functionals that match molecular beams, one of them RPBE), the mean absolute error was 0.41 eV (46% of the mean size) in rev-vdW-DF2, 0.50 (55%) in r²SCAN+rVV10, 0.35 (39%) in optB88-vdW and 0.16 (18%) in RPBE. On average rev-vdW-DF2 put the 7 from the gas 0.56 eV (77%) too low, the 5 splittings on the surface 0.29 eV (31%) too low and the 3 recombinations 0.28 eV (22%) too high. In rev-vdW-DF2, 29 differences between them of over 0.2 eV (0.87 on average) were 58% off, and 86% had the right sign. So rev-vdW-DF2 missed our pass mark (0.2 eV and 25%, with differences under 50% off and 85% right in sign). RPBE met it. Trends between faces are barely tested. No measured case had a halogen, a precursor or a large ligand, or was on Mo or a silicide.", "A random 162 steps were searched again on PET-MAD alone, about three times as hard and from another seed. In rev-vdW-DF2 its top was over 0.1 eV lower (about 14% of a typical barrier) in 24, and that much higher in 11. Only 10 of the lower ones were converged saddles that lead to the products, and those were at most 0.5 eV lower.", "As a test of the program alone, VASP made r²SCAN+rVV10 single points on the same structures for 1099 steps of smaller fragments without spin. Its barriers differed from our DFT code's by a mean 0.004 eV (0.6% of their mean size), and by at most 0.03."], "outcome": "The top is a saddle that was converged on DFT's forces, with a negative curvature along its mode. DFT relaxations from its two sides gave the structures before and after it. Those could stop at 0.05 eV/Å, so either may be a shelf and no true minimum. It's the highest point of a path of several stages, not all of which DFT followed. The reactants are still whole on both sides of this saddle, so it only changes how they're bound. A further search went on from there towards the products, and its top lies 0.02 eV lower in rev-vdW-DF2, though that is no converged saddle.", "top_above_the_reactants_eV": {"r²SCAN+rVV10": 0.52, "optB88-vdW": 0.68, "RPBE": 0.9}, "top_above_the_free_molecule_eV": {"r²SCAN+rVV10": 0.13, "optB88-vdW": 0.34, "RPBE": 1.05, "signs": "agree"}, "reaction_energy_eV": {"rev-vdW-DF2": -1.83, "r²SCAN+rVV10": -2.12, "optB88-vdW": -1.71, "RPBE": -1.65, "range": "0.47 eV, 26% of their mean size (0.41 eV without RPBE)", "signs": "agree"}, "rates": {"about": "By transition-state theory, at kT/h over the highest in free energy of the top and the two sides, with no tunnelling, diffusion or count of equivalent paths. Where two fragments meet, a constant is per site, and is to be multiplied by both coverages. The adsorbate's atoms vibrate harmonically on a rigid slab, with imaginary modes and those under 50 cm⁻¹ raised to that, which understates the entropy of what is loosely bound.", "°C": [200, 300, 400], "forward": {"rev-vdW-DF2_zero_point_change_to_the_top_eV": -0.03, "rev-vdW-DF2_prefactor_over_the_top_at_300_°C_per_s": "3.9e+11", "log10_rate_constant_per_s": {"rev-vdW-DF2": [5.0, 6.2, 7.0], "r²SCAN+rVV10": [6.3, 7.3, 7.9], "optB88-vdW": [4.6, 5.9, 6.7], "RPBE": [2.3, 3.9, 5.1], "range": [4.0, 3.4, 2.8], "range_without_RPBE": [1.7, 1.4, 1.2]}}, "backward": {"rev-vdW-DF2_zero_point_change_to_the_top_eV": 0.03, "rev-vdW-DF2_prefactor_over_the_top_at_300_°C_per_s": "6.7e+12", "log10_rate_constant_per_s": {"rev-vdW-DF2": [-13.9, -9.2, -5.9], "r²SCAN+rVV10": [-15.7, -10.7, -7.2], "optB88-vdW": [-13.0, -8.5, -5.3], "RPBE": [-14.7, -9.9, -6.5], "range": [2.7, 2.2, 1.9], "range_without_RPBE": [2.7, 2.2, 1.9]}}, "from_the_gas": {"about": "Of an ideal gas that is trapped at every collision, and then either leaves or takes this step, on 15 sites a nm².", "collisions_per_site_and_s_at_10_Pa": [8700.0, 7900.0, 7300.0], "log10_chance_per_collision": {"rev-vdW-DF2": [-7.8, -6.9, -6.2], "r²SCAN+rVV10": [-5.1, -4.6, -4.3], "optB88-vdW": [-7.3, -6.5, -5.9], "RPBE": [-14.8, -12.7, -11.2], "range": [9.7, 8.1, 6.9], "range_without_RPBE": [2.7, 2.3, 1.9]}}}, "in_rev-vdW-DF2": {"apart": {"SiHF3*": "no bond to the slab", "SiF3*": "Si to 1 Ir", "H*": "H to 2 Ir"}, "along_the_path": {"before": {"eV_against_the_top_on_the_structures_mesh": -0.62, "parting_Si2–H3_Å": 1.47, "bonded": "no bond to the slab"}, "top": {"eV_against_the_top_on_the_structures_mesh": 0.0, "parting_Si2–H3_Å": 1.48, "bonded": "Si to 1 Ir; F to 1 Ir"}, "after": {"eV_against_the_top_on_the_structures_mesh": -0.05, "parting_Si2–H3_Å": 1.48, "bonded": "Si to 1 Ir; F to 1 Ir"}}, "at_the_top": {"bonds_to_the_slab_Å": {"Si2–Ir(s)": [2.64], "F5–Ir(s)": [2.34]}, "own_bonds_Å": {"F1–Si2": 1.62, "Si2–H3": 1.48, "Si2–F4": 1.64, "Si2–F5": 1.7}, "bader_charge_e": -0.18, "bader_charges_e": {"F1": -0.86, "Si2": 2.95, "H3": -0.62, "F4": -0.84, "F5": -0.81}, "work_function_eV": {"clean": 5.53, "with_it": 5.61}, "d_band_centre_of_the_bonded_atoms_when_clean_eV": -1.9, "largest_move_of_a_slab_atom_Å": 0.04, "wavenumbers_cm-1": "115i 31 59 62 89 145 202 287 332 582 724 761 830 971 2220", "structure_Å": "F1 0.00 0.00 1.87; Si2 -0.99 -1.17 2.39; H3 -0.47 -1.32 3.77; F4 -2.45 -0.44 2.46; F5 -1.48 -2.80 2.29; Ir(s) -1.07 -2.35 0.03"}}, "notes": ["SiHF3* is taken as it lands from the gas, with no full bond from its Si to the slab. A form with one may be much lower, and may be the one in which it lands on another face.", "In RPBE the reactant lies above the free molecule at this structure, so that method's rates here mean little."], "doubts": ["Some of these results are doubtful; see the notes after them."], "notes_on_the_results": {"doubts": ["On PET-MAD the molecule broke as it landed in 47 of 112 tries, so it probably also has a faster way to split than this one."]}, "run_times": ["a search for a fragment's poses with the learned potential PET-MAD (77 atoms): 428 s on 16 vCPUs (AMD EPYC).", "a search for a step's saddles with the learned potential PET-MAD, 2 runs (77 atoms): 1,269 to 1,559 s each on 16 vCPUs (AMD EPYC, Intel Xeon).", "rev-vdW-DF2 search for a saddle and its ends in our DFT code, with the learned potential PET-MAD choosing the steps, 3 runs (77 atoms): 852 to 3,949 s each on 16 vCPUs (AMD EPYC, Intel Xeon).", "rev-vdW-DF2 relaxation of a slab in our DFT code (72 atoms): 37 s on 16 vCPUs (AMD EPYC).", "rev-vdW-DF2 single point on a slab in our DFT code, with a search for lower electronic states, 3 runs (72 to 77 atoms): 23 to 365 s each on 16 vCPUs (AMD EPYC).", "r²SCAN+rVV10 single point on a slab in our DFT code, with a search for lower electronic states, 2 runs (72 to 77 atoms): 120 to 399 s each on 16 vCPUs (AMD EPYC, Intel Xeon).", "optB88-vdW single point on a slab in our DFT code, with a search for lower electronic states, 2 runs (72 to 77 atoms): 48 to 81 s each on 16 vCPUs (AMD EPYC).", "RPBE single point on a slab in our DFT code, with a search for lower electronic states, 2 runs (72 to 77 atoms): 37 to 64 s each on 16 vCPUs (AMD EPYC).", "searches for saddles and their ends with a learned potential, and not DFT (77 atoms): 23 s on one shared H100.", "rev-vdW-DF2 relaxation of a held top in our DFT code, with the learned potential PET-MAD choosing the steps (77 atoms): 54 s on 16 vCPUs (AMD EPYC).", "rev-vdW-DF2 force constants of an adsorbate by finite differences in our DFT code (77 atoms): 535 s on 16 vCPUs (Intel Xeon)."]}